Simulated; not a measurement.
{"formula": "BiP5O14", "space_group": "Pnma", "property": "band gap", "method": {"name": "HSE06, without phonons or spin–orbit coupling, but for the values that name the coupling", "program": "dft", "known_error": "In our tests on 56 compounds of Tl, Pb or Bi, HSE06 without spin–orbit coupling missed the measured gap by 0.5 eV on average, and was usually too wide."}, "notes": ["HSE06's band edges were sought on its k-mesh, at points where the ground state's bands lie at or near their edges, and where its own levels pointed to a narrower gap. So a place that symmetry doesn't fix is usually taken from those bands, and is only rough.", "The change that spin–orbit coupling makes to the gap is from HSE06 made self-consistent with it.", "HSE06's band edges weren't searched for again with the coupling, so its gap with that may really be narrower.", "In our tests on 16 gaps under 4 eV, HSE06 with the coupling was 0.2 eV narrower than measured on average, and it can be 1 eV narrower in an ionic crystal.", "Coordinates of k are in the reciprocal axes of the conventional cell."], "caution": "The crystal's structure or ground state is in some doubt; see the notes after the results.", "values": {"band_gap_eV": 7.02, "gap_type": "indirect", "valence_top_at": "near k = (0.36, 0, 0)", "conduction_bottom_at": "zone-boundary point k = (0, 0.5, 0.5)", "least_direct_gap_eV": 7.08, "least_direct_gap_at": "near k = (0.42, 0, 0.33)", "band_gap_with_spin_orbit_eV": 5.86, "gap_type_with_spin_orbit": "indirect, but nearly direct", "least_direct_gap_with_spin_orbit_eV": 5.87}, "structure": {"cell": {"a": 8.769, "b": 12.963, "c": 9.127}, "sites": [["Bi", "4c", 0.0227, 0.25, 0.0641], ["P", "4c", 0.4315, 0.25, 0.0036], ["P", "8d", 0.0082, 0.5835, 0.2976], ["P", "8d", 0.2438, 0.5634, 0.7714], ["O", "4c", 0.2745, 0.25, 0.9426], ["O", "4c", 0.4645, 0.25, 0.1619], ["O", "8d", 0.007, 0.634, 0.1546], ["O", "8d", 0.0258, 0.1544, 0.5673], ["O", "8d", 0.114, 0.5031, 0.6793], ["O", "8d", 0.1571, 0.111, 0.1585], ["O", "8d", 0.1635, 0.5317, 0.3434], ["O", "8d", 0.1763, 0.623, 0.8926]], "relaxed_in": "r²SCAN", "starting_structure": "a calculated one from the Materials Project"}, "ground_state": {"method": "r²SCAN", "program": "dft", "energy_above_hull_meV_per_atom": 0, "band_gap_eV": 6.03, "band_gap_with_spin_orbit_eV": 4.89, "magnetic_order": "none"}, "notes_on_the_results": {"notes": ["The remaining notes are on the crystal's structure and ground state.", "The ground state's band edges weren't searched for again with spin–orbit coupling, so its gap with that may be too wide."]}, "run_times": {"this_property": ["HSE06 single point with band energies, 2 runs (80 atoms, 4 k-points): 35 s (bands at 2 k-points) and 73 s (bands at 7 k-points) on 32 vCPUs (Intel Xeon).", "HSE06+SOC single point with band energies (80 atoms, 4 k-points, bands at 2 k-points): 6.5 min on 32 vCPUs (Intel Xeon).", "Together these used 4.4 vCPU-hours."]}}